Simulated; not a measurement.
{"material": "amorphous Hf₀.₆Si₀.₄O₂ on 4H-SiC", "family": "amorphous insulators on GaN and silicon carbide", "design": {"channel": "4H-SiC", "host": "Hf", "guest": "Si", "share": 0.4, "nitrogen": 0}, "what": "band alignment of amorphous Hf₀.₆Si₀.₄O₂ on 4H-SiC(0001)", "method": "The line-up is the mean of 10 stacks in r²SCAN, and the insulator's edges are the median of 6 vibrating cells in dielectric-dependent PBE0. All were quenched with the learned potential PET-MAD. The channel's edges are HSE06's, with spin–orbit coupling. The code is our DFT code, but for the channel's lattice and spin–orbit shift and the permittivity, which are VASP's. The interfaces are abrupt, with no interlayer. A stack has a gap if r²SCAN gives it over 0.3 eV at its one k-point. The others are averaged in, and the barriers are unsound if they are the majority. The optical permittivity is from r²SCAN in VASP.", "check_against_measurements": {"summary": "Barriers for holes were compared with 18 photoemission values from three groups, mostly of simple oxides on GaN. A change of insulator within one group's values was 0.63 eV off, against 1.03 eV for predicting no change, but among the metal oxides alone it was hardly better than predicting no change. Barriers for electrons failed the same check (1.6 eV off, no better than no change), and oxynitrides, the interface's own dipole and the other properties are unchecked.", "properties": {"barrier for holes": {"bar": "missed, with an error in a change of 0.63 eV, where 0.5 was allowed and predicting no change gives 1.03", "least_change_taken_as_resolved": "0.65 eV"}}, "failed": {"barrier for electrons": "an error in a change of 1.63 eV, against a bar of 0.50 and 1.60 for predicting no change"}}, "caveats": ["The hybrid's gaps of these glasses can miss those of real films by about 2 eV either way. Silica's is 9.9 eV against a measured 8.9 (Afanas'ev and Stesmans, 2000), and MgO's barriers on GaN are 2.3 eV for holes and 0.1 for electrons, against a measured 1.2 and 2.8 (Supardan and colleagues, 2019)."], "caution": "Some of these results are doubtful; see the notes after them.", "against_photoemission": "This very pair wasn't compared. In the check's HfO₂ on 4H-SiC, the insulator's conduction edge over the channel's valence edge is 0.23 eV above one group's measured value, and the barrier for holes is 0.57 eV above one group's measured value. This design may miss by another amount.", "percent_of_stacks_with_a_gap": 100.0, "channel_gap_ev": 3.137, "values": {"electron_barrier_ev": 1.78, "hole_barrier_ev": 2.457, "insulator_gap_ev": 7.374, "density_g_cm3": 5.675, "optical_permittivity": 3.046}, "standard_errors_of_sampling": {"electron_barrier_ev": 0.139, "hole_barrier_ev": 0.113, "insulator_gap_ev": 0.101, "density_g_cm3": 0.125, "optical_permittivity": 0.05}, "definitions": "The barrier for holes is the channel's valence edge less the insulator's, and that for electrons is the insulator's conduction edge less the channel's. By our own rule, the glass's valence edge passes over one filled level for every 20 anions, which in oxides usually puts it 0.2 to 0.7 eV under the highest, and with nitrogen can put it further. Its conduction edge passes over up to as many empty levels that are spread over fewer than ten atoms.", "notes_on_the_results": {"known_limit": "Against 12 measured cases on GaN and SiC, ten of this method's conduction edges were within about 0.8 eV, as often high as low. MgO's was about 3 eV too low, and that of an oxide of Al and Ti 1.5 eV too high. So a change in the barrier for electrons between insulators was no better than predicting none. "}, "run_times": ["r²SCAN and HSE06 on the channel's crystal in our DFT code (8 atoms): 8 s on 16 vCPUs (Intel Xeon).", "melt, quench and vibrations of the glass with PET-MAD, 6 runs (105 atoms): 1,187 to 1,259 s each on 4 vCPUs (Intel Xeon).", "r²SCAN relaxation of the glass in our DFT code, 6 runs (105 atoms): 178 to 429 s each on 16 vCPUs (AMD EPYC, Intel Xeon).", "levels of the glass in our DFT code, once with HSE06 and twice with dielectric-dependent PBE0, 6 runs (105 atoms): 356 to 573 s each on 16 vCPUs (AMD EPYC, Intel Xeon).", "melt and quench of the insulator on the channel with PET-MAD, 10 runs (279 atoms): 762 to 1,718 s each on 16 vCPUs (AMD EPYC, Intel Xeon).", "r²SCAN relaxation of the stack in our DFT code, 10 runs (375 atoms): 194 to 425 s each on 16 vCPUs (AMD EPYC, Intel Xeon)."]}